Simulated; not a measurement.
{"formula": "ZrS2", "space_group": "P-3m1", "property": "point defect", "of": {"defect": "S vacancy"}, "method": {"name": "DD-RSH-CAM supercell at one k-point, with the atoms held where r²SCAN+rVV10 left them after a search in PBEsol, and corrected for its size", "program": "VASP 6.6.1, with our DFT code for the band gap and the permittivities, and pydefect 0.10.1 for the correction", "known_error": "Seven anion vacancies' levels were 0.2 eV from measured ones on average."}, "notes": ["Charges from +2 to 0 were calculated, in a supercell of 54 atoms whose images lie 11.0 Å apart. There, at one mean-value k-point, away from Γ, VASP relaxed five defect structures with PBEsol, and then, with r²SCAN+rVV10, the best at each charge that the defect held. A relaxation stops, often at its first step in the second functional, once it is predicted to gain under 4 meV more in the first or 8 meV in the second, and that gain is counted. One that runs out of steps may have up to 50 meV left. The size correction (after Kumagai and Oba) uses a static permittivity of 6 to 43 by axis.", "The remaining notes are on the crystal's structure and ground state.", "A crystal with this formula and space group has been made, but this one began from another, predicted structure, and needn't have the same arrangement of atoms.", "The gap in r²SCAN+rVV10 is typically 20 to 30% too narrow, by our tests."], "caution": "Some of these results are doubtful; see the notes after them.", "values": {"stable_charges": null, "transition_levels": null}, "structure": {"cell": {"a": 3.674, "c": 5.862}, "sites": [["Zr", "1a", 0, 0, 0], ["S", "2d", "1/3", "2/3", 0.2461]], "relaxed_in": "r²SCAN+rVV10", "starting_structure": "a guess, made by putting other elements into another crystal's structure, and relaxing or resizing it with learned potentials"}, "ground_state": {"method": "r²SCAN+rVV10", "program": "our DFT code", "energy_above_hull_meV_per_atom": 0, "magnetic_order": "none"}, "notes_on_the_results": {"notes": ["VASP then ran DD-RSH-CAM on two of the defect's structures and on the perfect cell, with the atoms held. Those are the states that were stable in r²SCAN or might become so, and the hybrid hasn't tested any other charge. The valence-band top is the perfect cell's highest level, moved by r²SCAN's step from its k-point to the true top, and the gap of 1.8 eV is DD-RSH-CAM's by our DFT code. DD-RSH-CAM's share of exact exchange falls from 100% at short range to 12% at long range, which is the inverse of the crystal's electronic permittivity, and is half way between at 0.4 Å. Where a band edge is made of d levels whose shell isn't full, DD-RSH-CAM's gap can be far too wide: by 1 to 3 eV in the monoxides from MnO to NiO (Liu et al., 2020, J. Phys.: Condens. Matter 32, 015502). In our tests it is 0.7 eV too wide in TiO₂, whose shell is empty, and in LiCoO₂, whose cobalt has no moment, it is 6.5 eV where HSE06 gives 4.2.", "Its levels in DD-RSH-CAM aren't settled, since at a charge of +1 a carrier has a wide orbital, which in so small a cell gains up to 0.2 eV too much by exchange with itself.", "Counting from the valence-band top, the study from r²SCAN+rVV10's energies, in HSE06's gap of 1.7 eV, has (+2/+1) not settled; (+1/0) not settled. Not all of that study's levels are settled.", "These further numbers aren't settled. By DD-RSH-CAM's own states, at +2 and +1, (+2/+1) lies 0.54 eV below the conduction-band bottom. The energy of an electron in a wide orbital depends on the cell. At its one k-point, the perfect crystal's lowest empty level lies 0.25 eV above the conduction-band bottom, and the electron gains up to 0.21 eV by exchange with itself.", "The remaining notes are on the crystal's structure and ground state.", "The crystal's relaxation began in space group P-3m1 with 9 atoms in the primitive cell, and ended within 0.03 Å of a smaller cell in that group."]}, "run_times": {"this_property": ["Our DFT code, r²SCAN DFPT permittivity and Born charges with their ground state (3 atoms, 288 k-points, further k-points of its own for the field's response): 18 s on 4 vCPUs (AMD EPYC).", "Our DFT code, RPA@r²SCAN dielectric matrix at one q-point with its ground state (3 atoms, 9 k-points, 615 empty bands, 150 eV screening cutoff): 2 s on 4 vCPUs (AMD EPYC).", "Our DFT code, DD-RSH-CAM single point (3 atoms, 288 k-points): 8 s on 16 vCPUs (AMD EPYC).", "Our DFT code, DD-RSH-CAM's screened stand-in single point with band energies (3 atoms, 288 k-points, bands at 3 k-points): 19 s on 16 vCPUs (AMD EPYC).", "Our DFT code, r²SCAN single point, 2 runs (3 atoms): 3 s (144 k-points) and 4 s (700 k-points) on 4 vCPUs (AMD EPYC).", "Our DFT code, r²SCAN single point with band energies, 2 runs (3 atoms, 144 k-points): 4 s (bands at 41 k-points) and 6 s (bands at 127 k-points) on 4 vCPUs (AMD EPYC).", "Our DFT code, HSE06 single point with band energies (3 atoms, 288 k-points, bands at 3 k-points): 15 s on 16 vCPUs (Intel Xeon).", "Our DFT code, r²SCAN single point with band energies (3 atoms, 288 k-points, bands at 4 k-points): 4 s on 4 vCPUs (Intel Xeon).", "Our DFT code, r²SCAN DFPT Γ-point phonons, permittivity and Born charges with their ground state (3 atoms, 288 k-points, further k-points of its own for the field's response): 17 s on 4 vCPUs (Intel Xeon).", "pydefect, finite-size charge corrections, 10 runs: 2 to 4 s each on 4 vCPUs, summing to 25 s.", "Its runs, timed or not, include those on the perfect crystal, and the semilocal search for the defect's structures."]}}